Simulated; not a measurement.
{"formula": "K3H2Br", "space_group": "P-3m1", "property": "relaxed structure and formation energy", "method": {"name": "r²SCAN+rVV10", "program": "dft"}, "notes": ["A learned potential took the relaxation's first steps, and DFT finished it. No distortion of lower symmetry was looked for, except any that an order of spins or orbitals brings, so the crystal may be unstable against one.", "The hull is built from a list of measured and predicted phases of these elements, in the same method. Most of those were relaxed by a learned potential and then loosely by DFT, which in a few left the potential's cell as it was.", "The formation energy leaves out zero-point energy, which matters with so much hydrogen.", "A label such as K1 counts that element's sites, in the structure's order.", "The formation energy is relative to bcc K, H₂ molecules and solid Br₂.", "Our list of phases has no other structure of this formula, so none was compared.", "The gap in r²SCAN+rVV10 is typically 20 to 30% too narrow, by our tests."], "structure": {"cell": {"a": 4.216, "c": 10.39}, "sites": [["K", "1a", 0, 0, 0], ["K", "2d", "1/3", "2/3", 0.3006], ["H", "2d", "1/3", "2/3", 0.8499], ["Br", "1b", 0, 0, 0.5]], "relaxed_in": "r²SCAN+rVV10", "before_relaxation": {"source": "a calculated one from the Open Quantum Materials Database", "space_group": "P-3m1", "cell": {"a": 4.235, "c": 10.442}, "sites": [["K", "1a", 0, 0, 0], ["K", "2d", "1/3", "2/3", 0.2987], ["H", "2d", "1/3", "2/3", 0.8522], ["Br", "1b", 0, 0, 0.5]]}}, "values": {"formation_energy_eV_per_atom": -0.84, "energy_above_hull_meV_per_atom": 26, "cohesive_energy_eV_per_atom": 2.33, "band_gap_eV": 4.13, "gap_is_direct": false, "least_direct_gap_eV": 4.19, "density_g_per_cm3": 2.07, "volume_Å3_per_atom": 26.65, "magnetic_order": "none", "dimensions_of_bonding": 3, "is_polar": false, "nearest_neighbours_Å": {"K–H": 2.89, "K–Br": 3.2}, "neighbours": {"K1": "6 H at 2.89 Å [KH₆ octahedron, angles 86 to 94°]", "K2": "3 H at 2.89 Å and 3 Br at 3.20 Å [KH₃Br₃ octahedron, uneven bonds, angles 83 to 94°]", "H": "6 K at 2.89 Å", "Br": "6 K at 3.20 Å"}, "shortest_distances_of_other_pairs_Å": {"K–K": 3.96}, "lowest_mixture_of_other_formulas": [{"formula": "KH", "space_group": "Fm-3m", "share_of_atoms": 0.667, "formation_energy_eV_per_atom": -0.309, "structure_is_from": "the Materials Project"}, {"formula": "KBr", "space_group": "Fm-3m", "share_of_atoms": 0.333, "formation_energy_eV_per_atom": -1.979, "structure_is_from": "the Materials Project"}], "energy_above_that_mixture_meV_per_atom": 26}, "notes_on_the_results": {"notes": ["The relaxed crystal is itself among the listed phases, one from OQMD.", "No moments survive from a start with parallel spins.", "The band gap is indirect, from K to Γ. The least direct gap lies at M."], "on_the_method": {"known_error": "On compounds with a large volume per atom in our tests, it missed measured formation enthalpies by 0.06 eV per atom and volumes by 1.7% on average. Its competing phases and elements may have used any of our builds. Put on one zero, their energies agreed within 0.13 meV per atom in nine of ten, but about one magnetic run in fifty ended in another state."}}, "run_times": {"relaxation_and_ground_state": ["The learned potential PET-MAD, first guess at the structure, which DFT may not use (6 atoms): 13 s on 4 vCPUs (AMD EPYC).", "r²SCAN+rVV10 single point (6 atoms, 81 k-points, spin-polarised): 6 s on 4 vCPUs (Intel Xeon).", "r²SCAN+rVV10 relaxation (6 atoms, 81 k-points, 7 steps): 9 s on 4 vCPUs (Intel Xeon).", "r²SCAN+rVV10 relaxation (6 atoms, 243 k-points, 2 steps): 4 s on 16 vCPUs (Intel Xeon).", "r²SCAN+rVV10 single point with band energies, 2 runs (6 atoms, 72 k-points): 8 s (bands at 58 k-points) and 11 s (bands at 28 k-points) on 4 vCPUs (Intel Xeon).", "Together these used 4.2 vCPU-minutes."]}}